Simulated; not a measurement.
{"film": "amorphous In–Ga–Zn oxide (In:Ga:Zn = 1:1:4)", "defect": "one added H", "series": "Added H atoms in amorphous In–Ga–Zn oxide (In:Ga:Zn = 1:1:4), from site to site", "method": "Plane-wave PAW DFT in our DFT code, at the one k-point (¼, ¼, ¼) and at the film's own fixed lattice. r²SCAN found the structures, with the middle of a smooth cutoff at 330 eV in the searches and then at 540 eV. HSE06, DD-PBE0 and HISS are single points at those structures, at 510 eV. DD-PBE0 has 1/ε∞ = 0.272 of exact exchange, by the film's calculated ε∞, and HISS is a double range-separated hybrid. An even number of electrons was relaxed without spin, and then tested for a lower magnetic state in r²SCAN, but in the hybrids only at saddles with a narrow gap. \"HSE06, relaxed\" is no single point, but has each structure converged again in HSE06. At each charge DFT relaxed starting structures about the site, and for a full shell that stayed there a learned potential proposed more. The lowest form at the site was taken, which needn't be the lowest in the cell. Where hops were searched, it then settled, step by step, into any lower minimum that it reaches with its electrons kept, either over less than 0.2 eV or, if that minimum is no hop away, by a way no higher than its lowest hop. Values are for the settled form unless they say otherwise. H was searched throughout one sphere, of radius 3.5 Å about an O, so its forms lie at different places. At +1 it's a hydroxyl. At −1 it was searched as H⁻ on metal, and separately as a hydroxyl beside two electrons that metals trap within 4.2 Å of the H, and a level takes the lower of those in each method unless it says otherwise. That second search mostly began by drawing two metals together as the O between them made way. It had no learned potential, hops or settling, so how fast its form arises is unknown, and charge 0 wasn't started from it. A hop moves an O or H by over 1.5 Å to another site, or changes what an H is bonded to. It keeps any trapped electrons at every minimum and saddle on its way, and in r²SCAN has a barrier back of at least 0.15 eV. Its barrier is r²SCAN's highest saddle over the start, with no zero-point energy or correction for images. Where it has several, those within 0.1 eV of that one were tested too, and some lower ones, as where its prefactor is large. Its rate adds the waiting time over any of them that lengthens the wait by a quarter or more in some method. An untested one may still be the slowest. A rate is along that one way, and counts no time in any minimum but the start. A hop's end may fall further. A single hop may be undone, so these aren't the activation energies of diffusion. Climbing-image nudged elastic bands (NEBs) ran towards the likeliest neighbouring minima. A saddle was sought at each hump, and any that converged was relaxed down both sides, until saddles, or NEBs with no hump, joined the two ends, or a few rounds had run. The lowest hops found are given, with each sort of end in turn. Rates are from harmonic transition-state theory with quantum modes and no thermal expansion, times Skodje and Truhlar's tunnelling factor for a parabolic barrier. A prefactor is one saddle's rate divided by exp(−barrier/kT), so it includes the zero-point energy, which the barrier leaves out. Every method's rate has r²SCAN's prefactor, in which any other mode within 15 cm⁻¹ of zero counts as 15. The modes are the whole cell's, at the lower cutoff. Structures and charges are r²SCAN's. In, Ga and Zn count as bonded to O within 2.65, 2.35 and 2.5 Å, and to H within 2.45, 2.2 and 2.25. A bond to O is broken or made if it passes that by 0.15 Å on both sides. Coordinates are in Å from the O, the vacant site, the H or the middle of two H.", "film's_making": "The film is modelled by 6 cubic, periodic and stoichiometric cells of 156 atoms, with no surface and no hydrogen of their own. A learned potential cooled each from a melt, at 10 K/ps from 1,900 to 700 K, at no pressure. 2 more of this film's cells were dropped for beginning to crystallise. r²SCAN relaxed the cells to zero pressure, though a cube keeps a shear stress of about 1 GPa, and aged them: it put a vacancy (neutral, and +2) or a proton at each O, or a hydride beside each metal atom, relaxed, undid that and relaxed again, and kept any form that was over 0.04 eV lower with no O–O or metal–metal bond. A wider search can still find lower ones. A sputtered or ALD film isn't made so, and its structure may differ.", "known_errors": "At 34 sites r²SCAN's search was repeated with twice the effort and another seed. Of their 50 lowest barriers, 37 stayed within 0.05 eV. The rest moved by a median of 24%, and three several-fold, mostly as the defect began in another form. At the full cutoff and with opposite finite differences, 12 hops' r²SCAN prefactors moved by 0.08 of a decade (root mean square; 20%), but the harmonic approximation itself wasn't tested. Converged again in cells eight times as large, in r²SCAN at the lower cutoff, 61 barriers moved by 0.10 eV (root mean square; 12% of their mean), and most where the defect rearranges the film widely. Nine more had saddles whose filled level lay over r²SCAN's conduction edge or within 0.3 eV of it, and at least four of those ionised. Even with their electrons kept at the defect, the nine fell by 25% on average (17% in HSE06 at those structures), and two by over 75%. At the same structures, 31 r²SCAN barriers differed in VASP by 0.05 eV (root mean square; 6%). Against the RPA at the same structures, 36 barriers of defects with H were on average 12% lower in r²SCAN, and 7 to 8% in HSE06 and DD-PBE0, while HISS's scattered by 12%. For 24 of bare vacancies, the root mean square difference was 5% in HSE06 and DD-PBE0, 10% in r²SCAN and 14% in HISS. ", "lab_check": "We found no measurement of single hops in a film, or of H⁻'s, so only H⁺'s long-range diffusion was tested. For H⁺ in crystalline In₂O₃, HSE06's diffusivity at 450 °C was 6 times the measured one, within our bar of 30 times, but its activation energy was 44% (0.21 eV) too high, which misses our bar of 25%. In amorphous InGaZnO₄, HSE06's diffusivity (a geometric mean of eight cells) was off from four measured ones by a factor of 12 (from the logarithms' root mean square), within the bar of 30, being about 12 times too low at 100 °C and 19 times too high at 400. Its activation energy was 54% (0.44 eV) over the slope through those four, which misses the bar of 25%, and the other methods' were 46 to 68% over. The search was widened after the first comparison, in which HSE06 had a factor of 14 and 61%. The four are from one study, by way of a later paper's figure, of films rich in H whose ratio we took to be 1:1:1, and don't lie on one line: deuterium's slope up to 200 °C is 0.89 eV, and H's from 300 °C is 1.29. In crystalline ZnO, where we set no bar as measured slopes disagree, HSE06's diffusivity at 300 °C was about 85 times two measured ones, which traps may lower. Models of films' anneals and transistors' drift that were built on like calculations have missed their tests against measurements.", "cell": {"atoms": "In12 Ga12 Zn48 O84", "side_Å": 12.46, "film's_density_g/cm³": 5.7}, "site": "cell 3, site 83, an O that was chosen at random, apart from its cell's others", "charges": [{"charge": "+1", "start": {"hydrogen_is": "a hydroxyl", "hydrogen": [{"nearest_O_Å": 0.985, "next_O_Å": 1.71, "between_those_O_Å": 2.61, "nearest_O's_metals": "Zn at 1.98 Å (4 O), In at 2.06 Å (5 O)", "Bader_charge_e": 0.6}]}, "search": "20 relaxations at neighbouring places, 47 NEBs and 53 saddles", "hops": [{"hop": "the proton moves to another O", "saddles_on_the_way": 3, "H_moves_Å": [2.68], "film's_change": {"furthest_move": "Zn by 0.98 Å", "move_over_0.5_Å": "2 Zn", "bonds_broken": "2 Zn–O", "bonds_made": "1 Zn–O"}, "saddle": {"its_unstable_mode_moves_most": "H", "hydrogen": [{"nearest_O_Å": 1.196, "next_O_Å": 1.24, "between_those_O_Å": 2.37, "nearest_O's_metals": "Ga at 1.85 Å (4 O), Zn at 2.21 Å (4 O), In at 2.24 Å (5 O)", "Bader_charge_e": 0.61}], "atoms_within_3.5_Å_of_the_moving_H_xyz": "H 0.00 0.00 0.00; O -0.12 0.51 1.07; O 0.12 -0.95 -0.78; Zn 0.17 -1.67 1.06; Ga 1.04 1.96 1.04; Zn -1.54 -0.81 -2.13; O -2.74 0.14 -0.57; In -2.29 0.98 1.34; In 2.01 -1.19 -1.62; Zn 0.38 1.42 -2.65; O 0.85 2.85 -0.61; O 2.24 0.78 -2.03; O 2.78 1.36 1.09; O -1.47 2.15 -2.15; O -1.49 2.88 0.96; O -1.48 -2.75 1.30; Ga -0.97 3.27 -0.73", "imaginary_wavenumber_cm⁻¹": 751}, "end": {"hydrogen_is": "a hydroxyl", "hydrogen": [{"nearest_O_Å": 1.006, "next_O_Å": 1.59, "between_those_O_Å": 2.59, "nearest_O's_metals": "Ga at 1.84 Å (4 O), In at 2.21 Å (5 O)", "Bader_charge_e": 0.62}]}, "end_over_the_start_eV": {"r²SCAN": 0.26, "HSE06": 0.25, "DD-PBE0": 0.24, "HISS": 0.21, "HSE06, relaxed": 0.25}, "barrier_eV": {"r²SCAN": 0.44, "HSE06": 0.46, "DD-PBE0": 0.47, "HISS": 0.52, "HSE06, relaxed": 0.46}, "barrier's_range_across_methods": {"eV": 0.08, "percent_of_their_mean": 17}, "zero-point_change_eV": -0.13, "other_saddles_that_slow_it": [{"over_r²SCAN's_highest_eV": {"r²SCAN": -0.06, "HSE06": -0.06, "DD-PBE0": -0.07, "HISS": -0.12}, "imaginary_wavenumber_cm⁻¹": 170, "zero-point_change_eV": -0.02, "prefactor_THz": {"100 °C": 19.0, "250 °C": 19.0, "400 °C": 20.0}}], "rates": {"100 °C": {"prefactor_THz": 790.0, "log10_of_the_rate_per_second": {"r²SCAN": 8.0, "HSE06": 7.7, "DD-PBE0": 7.7, "HISS": 7.6, "HSE06, relaxed": 7.7}, "range_in_decades": 0.5, "H's_rate_over_D's": 1.5}, "250 °C": {"prefactor_THz": 270.0, "log10_of_the_rate_per_second": {"r²SCAN": 9.5, "HSE06": 9.3, "DD-PBE0": 9.3, "HISS": 9.1, "HSE06, relaxed": 9.3}, "range_in_decades": 0.4, "H's_rate_over_D's": 1.4}, "400 °C": {"prefactor_THz": 160.0, "log10_of_the_rate_per_second": {"r²SCAN": 10.3, "HSE06": 10.1, "DD-PBE0": 10.1, "HISS": 10.0, "HSE06, relaxed": 10.1}, "range_in_decades": 0.3, "H's_rate_over_D's": 1.4}}, "notes": ["Its rates, and H's over D's (in r²SCAN), count the other saddle given too, while the barrier and the prefactor beside them are those of r²SCAN's highest alone. A height over it is from single points at both saddles, as the search left them, with spin tested only at a narrow gap. Relaxed HSE06 takes HSE06's."]}, {"hop": "the proton moves to another O", "saddles_on_the_way": 4, "at_the_highest": "a rearrangement on the way", "H_moves_Å": [3.37], "film's_change": {"furthest_move": "Zn by 1.13 Å", "move_over_0.5_Å": "2 Zn and 1 O", "bonds_broken": "1 Ga–O and 2 Zn–O", "bonds_made": "3 Zn–O"}, "saddle": {"its_unstable_mode_moves_most": "H", "hydrogen": [{"nearest_O_Å": 0.979, "next_O_Å": 1.91, "between_those_O_Å": 2.71, "nearest_O's_metals": "Ga at 1.91 Å (4 O), Zn at 2.29 Å (5 O), In at 2.47 Å (5 O)", "Bader_charge_e": 0.6}], "atoms_within_3.5_Å_of_the_moving_H_xyz": "H 0.00 0.00 0.00; O 0.94 0.23 -0.14; O -1.64 0.20 -0.97; O -0.71 -0.24 2.13; Zn -2.00 0.62 0.92; In -0.22 1.00 -2.17; Ga 1.10 -0.66 2.07; Ga 1.94 -0.95 -1.27; Zn -1.26 -1.52 -1.87; O 0.72 -2.22 -1.59; O -1.45 -2.48 0.12; O 1.58 -2.34 1.43; Zn 0.37 -3.16 0.21; Zn 2.98 1.15 0.31; O 1.90 0.36 -2.65; O 2.59 0.37 2.03", "imaginary_wavenumber_cm⁻¹": 159}, "end": {"hydrogen_is": "a hydroxyl", "hydrogen": [{"nearest_O_Å": 0.979, "next_O_Å": 1.91, "between_those_O_Å": 2.87, "nearest_O's_metals": "Ga at 1.96 Å (4 O), Zn at 2.20 Å (5 O), In at 2.23 Å (5 O)", "Bader_charge_e": 0.6}]}, "end_over_the_start_eV": {"r²SCAN": 0.7, "HSE06": 0.63, "DD-PBE0": 0.61, "HISS": 0.54, "HSE06, relaxed": 0.63}, "barrier_eV": {"r²SCAN": 0.91, "HSE06": 0.84, "DD-PBE0": 0.82, "HISS": 0.74, "HSE06, relaxed": 0.83}, "barrier's_range_across_methods": {"eV": 0.17, "percent_of_their_mean": 20}, "zero-point_change_eV": 0.01, "other_saddles_that_slow_it": [{"over_r²SCAN's_highest_eV": {"r²SCAN": -0.25, "HSE06": -0.23, "DD-PBE0": -0.21, "HISS": -0.1}, "imaginary_wavenumber_cm⁻¹": 62, "zero-point_change_eV": 0.0, "prefactor_THz": {"100 °C": 3.3, "250 °C": 3.3, "400 °C": 3.3}}], "rates": {"100 °C": {"prefactor_THz": 8.7, "log10_of_the_rate_per_second": {"r²SCAN": 0.7, "HSE06": 1.6, "DD-PBE0": 1.8, "HISS": 2.9, "HSE06, relaxed": 1.7}, "range_in_decades": 2.2, "H's_rate_over_D's": 1.1}, "250 °C": {"prefactor_THz": 9.7, "log10_of_the_rate_per_second": {"r²SCAN": 4.2, "HSE06": 4.9, "DD-PBE0": 5.1, "HISS": 5.7, "HSE06, relaxed": 5.0}, "range_in_decades": 1.5, "H's_rate_over_D's": 1.0}, "400 °C": {"prefactor_THz": 10.0, "log10_of_the_rate_per_second": {"r²SCAN": 6.2, "HSE06": 6.7, "DD-PBE0": 6.8, "HISS": 7.3, "HSE06, relaxed": 6.8}, "range_in_decades": 1.1, "H's_rate_over_D's": 1.0}}, "notes": ["Its rates, and H's over D's (in r²SCAN), count the other saddle given too, while the barrier and the prefactor beside them are those of r²SCAN's highest alone. A height over it is from single points at both saddles, as the search left them, with spin tested only at a narrow gap. Relaxed HSE06 takes HSE06's."]}, {"hop": "the proton moves to another O", "saddles_on_the_way": 3, "H_moves_Å": [2.65], "film's_change": {"furthest_move": "Zn by 0.61 Å", "move_over_0.5_Å": "1 Zn and 1 O", "bonds_broken": "2 Zn–O"}, "saddle": {"its_unstable_mode_moves_most": "H", "hydrogen": [{"nearest_O_Å": 1.201, "next_O_Å": 1.29, "between_those_O_Å": 2.49, "nearest_O's_metals": "Zn at 2.10 Å (4 O), In at 2.12 Å (4 O), Zn at 2.15 Å (4 O)", "Bader_charge_e": 0.61}], "atoms_within_3.5_Å_of_the_moving_H_xyz": "H 0.00 0.00 0.00; O 1.04 -0.54 -0.26; O -1.19 0.46 0.19; Zn -0.15 -0.71 -2.05; Zn 1.38 -0.98 1.76; O 1.23 0.91 2.15; In -0.89 1.41 2.10; Zn -1.93 1.57 -1.42; O -0.10 2.46 -1.58; O -0.11 -2.36 1.82; Zn -2.94 -0.50 0.26; O -0.56 -2.49 -1.62; Ga -0.83 -2.97 0.13; Zn 1.70 1.73 -2.10; In 3.03 -0.86 -0.91; O -1.66 0.32 -2.91; O 1.08 0.24 -3.24", "imaginary_wavenumber_cm⁻¹": 1093}, "end": {"hydrogen_is": "a hydroxyl", "hydrogen": [{"nearest_O_Å": 0.978, "next_O_Å": 2.07, "between_those_O_Å": 3.05, "nearest_O's_metals": "Zn at 2.01 Å (4 O), Zn at 2.15 Å (4 O), In at 2.20 Å (5 O)", "Bader_charge_e": 0.58}]}, "end_over_the_start_eV": {"r²SCAN": 0.53, "HSE06": 0.6, "DD-PBE0": 0.6, "HISS": 0.58, "HSE06, relaxed": 0.6}, "barrier_eV": {"r²SCAN": 0.96, "HSE06": 1.06, "DD-PBE0": 1.07, "HISS": 1.1, "HSE06, relaxed": 1.06}, "barrier's_range_across_methods": {"eV": 0.14, "percent_of_their_mean": 13}, "zero-point_change_eV": -0.15, "rates": {"100 °C": {"prefactor_THz": 8700.0, "log10_of_the_rate_per_second": {"r²SCAN": 2.9, "HSE06": 1.6, "DD-PBE0": 1.4, "HISS": 1.1, "HSE06, relaxed": 1.6}, "range_in_decades": 1.8, "H's_rate_over_D's": 6.3}, "250 °C": {"prefactor_THz": 1900.0, "log10_of_the_rate_per_second": {"r²SCAN": 6.0, "HSE06": 5.1, "DD-PBE0": 4.9, "HISS": 4.7, "HSE06, relaxed": 5.1}, "range_in_decades": 1.3, "H's_rate_over_D's": 3.4}, "400 °C": {"prefactor_THz": 900.0, "log10_of_the_rate_per_second": {"r²SCAN": 7.7, "HSE06": 7.0, "DD-PBE0": 6.9, "HISS": 6.7, "HSE06, relaxed": 7.0}, "range_in_decades": 1.0, "H's_rate_over_D's": 2.6}}}]}, {"charge": "−1", "start": {"hydrogen_is": "H on metal", "hydrogen": [{"nearest_O_Å": 2.721, "its_metals": "Zn at 1.63 Å (3 O), Zn at 1.98 Å (4 O)", "Bader_charge_e": -0.45}]}, "search": "22 relaxations at neighbouring places, 14 NEBs and 17 saddles", "ionising": "It can give electrons to the conduction band, as it becomes a hydroxyl. In r²SCAN the lowest such way found has its top 1.19 eV over the start. That is only an upper bound, and has no rate, since the band lies well over its true edge at this k-point.", "hops": [{"hop": "H moves among the metals", "saddles_on_the_way": 1, "H_moves_Å": [4.08], "film's_change": {"furthest_move": "Zn by 0.92 Å", "move_over_0.5_Å": "1 Zn"}, "saddle": {"its_unstable_mode_moves_most": "H", "hydrogen": [{"nearest_O_Å": 2.415, "its_metals": "Zn at 1.68 Å (3 O), In at 2.00 Å (5 O)", "Bader_charge_e": -0.46}], "atoms_within_3.5_Å_of_the_moving_H_xyz": "H 0.00 0.00 0.00; Zn -1.10 0.09 -1.26; In 0.36 -1.54 1.22; O 1.35 -1.90 -0.64; O -2.63 -0.30 -0.12; Zn -2.10 0.61 1.56; O -0.60 -0.29 2.68; In 2.67 -0.24 -0.69; O -0.87 1.82 -1.93; O 2.51 -0.43 1.38; O -1.51 2.36 1.04; O 2.00 1.07 -2.08; Ga 0.80 2.48 -2.03; O -1.22 -2.98 0.93; Zn 0.27 3.26 0.99", "imaginary_wavenumber_cm⁻¹": 81}, "end": {"hydrogen_is": "H on metal", "hydrogen": [{"nearest_O_Å": 2.461, "its_metals": "Zn at 1.71 Å (3 O), In at 2.08 Å (5 O)", "Bader_charge_e": -0.47}]}, "end_over_the_start_eV": {"r²SCAN": 0.41, "HSE06": 0.38, "DD-PBE0": 0.38, "HISS": 0.39, "HSE06, relaxed": 0.38}, "barrier_eV": {"r²SCAN": 0.92, "HSE06": 0.94, "DD-PBE0": 0.93, "HISS": 0.93, "HSE06, relaxed": 0.94}, "barrier's_range_across_methods": {"eV": 0.02, "percent_of_their_mean": 2}, "zero-point_change_eV": 0.02, "rates": {"100 °C": {"prefactor_THz": 0.67, "log10_of_the_rate_per_second": {"r²SCAN": -0.6, "HSE06": -0.9, "DD-PBE0": -0.8, "HISS": -0.8, "HSE06, relaxed": -0.9}, "range_in_decades": 0.3, "H's_rate_over_D's": 1.0}, "250 °C": {"prefactor_THz": 0.75, "log10_of_the_rate_per_second": {"r²SCAN": 3.0, "HSE06": 2.8, "DD-PBE0": 2.9, "HISS": 2.9, "HSE06, relaxed": 2.8}, "range_in_decades": 0.2, "H's_rate_over_D's": 1.0}, "400 °C": {"prefactor_THz": 0.78, "log10_of_the_rate_per_second": {"r²SCAN": 5.0, "HSE06": 4.9, "DD-PBE0": 4.9, "HISS": 4.9, "HSE06, relaxed": 4.8}, "range_in_decades": 0.1, "H's_rate_over_D's": 1.0}}}, {"hop": "H moves among the metals", "saddles_on_the_way": 1, "H_moves_Å": [3.37], "film's_change": {"furthest_move": "O by 0.91 Å", "move_over_0.5_Å": "1 O and 1 In", "bonds_broken": "1 In–O", "bonds_made": "2 In–O and 2 Zn–O"}, "saddle": {"its_unstable_mode_moves_most": "H", "hydrogen": [{"nearest_O_Å": 2.223, "its_metals": "Zn at 1.75 Å (4 O), In at 2.42 Å (4 O)", "Bader_charge_e": -0.43}], "atoms_within_3.5_Å_of_the_moving_H_xyz": "H 0.00 0.00 0.00; Zn -0.11 -1.68 0.49; O -0.53 -0.35 2.13; Zn -1.92 0.77 1.10; In 1.35 0.71 1.89; O -0.02 -1.89 -1.55; O 1.13 2.37 0.78; Zn -1.11 -0.63 -2.53; O -1.44 1.27 -2.37; Ga 1.85 -1.90 -1.55; O 1.76 -2.57 0.39; O -1.74 2.67 1.05", "imaginary_wavenumber_cm⁻¹": 488}, "end": {"hydrogen_is": "H on metal", "hydrogen": [{"nearest_O_Å": 2.489, "its_metals": "In at 1.84 Å (4 O), Zn at 2.23 Å (4 O)", "Bader_charge_e": -0.44}]}, "end_over_the_start_eV": {"r²SCAN": 0.74, "HSE06": 0.77, "DD-PBE0": 0.79, "HISS": 0.93, "HSE06, relaxed": 0.77}, "barrier_eV": {"r²SCAN": 1.32, "HSE06": 1.35, "DD-PBE0": 1.37, "HISS": 1.52, "HSE06, relaxed": 1.35}, "barrier's_range_across_methods": {"eV": 0.2, "percent_of_their_mean": 15}, "zero-point_change_eV": -0.06, "rates": {"100 °C": {"prefactor_THz": 32.0, "log10_of_the_rate_per_second": {"r²SCAN": -4.3, "HSE06": -4.8, "DD-PBE0": -5.0, "HISS": -7.0, "HSE06, relaxed": -4.8}, "range_in_decades": 2.7, "H's_rate_over_D's": 1.8}, "250 °C": {"prefactor_THz": 23.0, "log10_of_the_rate_per_second": {"r²SCAN": 0.7, "HSE06": 0.3, "DD-PBE0": 0.1, "HISS": -1.3, "HSE06, relaxed": 0.3}, "range_in_decades": 1.9, "H's_rate_over_D's": 1.6}, "400 °C": {"prefactor_THz": 19.0, "log10_of_the_rate_per_second": {"r²SCAN": 3.4, "HSE06": 3.2, "DD-PBE0": 3.0, "HISS": 1.9, "HSE06, relaxed": 3.1}, "range_in_decades": 1.5, "H's_rate_over_D's": 1.5}}}]}], "note_on_the_runs": "A run of rough relaxations has up to four, with the time of all and the steps of the longest.", "run_times": ["rough r²SCAN relaxations of a search, in our DFT code, 12 runs (157 atoms): 126 to 542 s each on 8 vCPUs (AMD EPYC).", "rough r²SCAN bands, with their saddles and descents, in our DFT code, 61 runs (157 atoms): 88 to 2,143 s each on 8 vCPUs (AMD EPYC, Intel Xeon).", "r²SCAN saddle search and single point, in our DFT code, 6 runs (157 atoms): 256 to 393 s each on 8 vCPUs (AMD EPYC).", "single points in HSE06, DD-PBE0, HISS, with the search for lower states, in our DFT code, 10 runs (157 atoms): 35 to 65 s each on one H200.", "HSE06 saddle search and single point, in our DFT code, 5 runs (157 atoms): 26 to 33 s each on one H200.", "r²SCAN relaxation and single point, in our DFT code, 5 runs (157 atoms): 178 to 313 s each on 8 vCPUs (AMD EPYC).", "HSE06 relaxation and single point, in our DFT code, 5 runs (157 atoms): 19 to 26 s each on one H200.", "the whole cell's rough r²SCAN force constants, by finite differences, in our DFT code, 7 runs (157 atoms): 151 to 180 s each on one H200.", "the whole cell's rough r²SCAN force constants, by finite differences, in our DFT code, 3 runs (157 atoms): 164 to 215 s each on one H100.", "single points in r²SCAN, HSE06, DD-PBE0, HISS, with the search for lower states, in our DFT code, 5 runs (157 atoms): 38 to 78 s each on one H100."]}